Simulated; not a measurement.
{"formula": "Sr2TeF2", "space_group": "I4/mmm", "property": "point defect", "of": {"defect": "La on Sr's site"}, "method": {"name": "r²SCAN supercell at one k-point, searched from several starting structures in PBEsol, corrected for its size, and set against HSE06's band edges", "program": "VASP 6.6.1, with our DFT code for the band edges and the permittivity, and pydefect 0.10.1 for the correction"}, "notes": ["Charges from +1 to −1 were calculated, in a supercell of 60 atoms whose images lie 11.8 Å apart. There, at one mean-value k-point, away from Γ, VASP relaxed seven defect structures with PBEsol, and then, with r²SCAN, the best at each charge that the defect held. A relaxation stops, often at its first step in the second functional, once it is predicted to gain under 4 meV more in the first or 8 meV in the second, and that gain is counted. One that runs out of steps may have up to 50 meV left. The size correction (after Kumagai and Oba) uses a static permittivity of 10.7 to 11.8 by axis.", "Where La has a partly filled d or f shell, its levels are less sure, since r²SCAN misplaces such a shell.", "The remaining notes are on the crystal's structure and ground state.", "The gap in r²SCAN is typically 20 to 30% too narrow, by our tests."], "caution": "Some of these results are doubtful; see the notes after them.", "structure": {"cell": {"a": 4.161, "c": 13.18}, "sites": [["Sr", "4e", 0, 0, 0.3534], ["Te", "2a", 0, 0, 0], ["F", "4d", 0, 0.5, 0.25]], "relaxed_in": "r²SCAN", "starting_structure": "a calculated one, made by putting other elements into a structure from the Materials Project or the Crystallography Open Database and relaxing it with the learned potential PET-OMat"}, "values": {"host_band_gap_eV": 3.12, "stable_charges": [1, 0], "transition_levels": [{"charges": "+1/0", "above_valence_band_eV": null, "below_conduction_band_eV": null}], "formation_energy_with_fermi_level_at_valence_band_top_eV": {"+1": -1.61, "0": null, "-1": 4.24}, "formation_energy_with_fermi_level_in_mid_gap_eV": -0.05, "growth_for_these_energies": {"favours_the_defect": "most", "chemical_potentials_from_elements_at_0_K_eV": {"La": 0.0, "Sr": -0.41}, "in_equilibrium_with": ["the phases into which the crystal would decompose, in its place", "solid SrTe from the Materials Project", "solid LaTe from the Materials Project"]}, "unpaired_electrons": {"+1": 0, "0": 1}}, "ground_state": {"method": "r²SCAN", "program": "our DFT code", "energy_above_hull_meV_per_atom": 16, "magnetic_order": "none"}, "notes_on_the_results": {"notes": ["Aligned by the mean electrostatic potential, HSE06's valence-band top lies 0.26 eV below r²SCAN's, and its conduction-band bottom 0.06 eV above r²SCAN's, whose gap is 2.81 eV with the supercell's settings. These values leave out spin–orbit coupling, which narrows the ground state's gap by 0.04 eV. Unless it is said below, a deep level stays put while those edges move, so its depth changes by that edge's shift.", "It isn't known whether the defect can turn negative.", "At a charge of +1, it has 4 F at 2.45 Å and 4 Te at 3.39 Å, where Sr had 4 F at 2.49 Å and 4 Te at 3.52 Å. At a charge of 0, with one unpaired electron and 74% of the atoms' spin on one La, it has 4 F at 2.55 Å and 4 Te at 3.42 Å, where Sr had 4 F at 2.49 Å and 4 Te at 3.52 Å.", "These energies put the crystal 16 meV per atom above its competing phases of other formulas, which is within the functional's error, so it is taken as level with them, which narrows the chemical potentials' range or fixes them.", "The following capture's numbers are only for information, and aren't settled, since the energy of one of its two charges isn't. At a charge of 0 the defect can capture a hole from the valence-band top, which frees 2.30 eV. The atoms then move, by 2.4 amu^½ Å in mass-weighted distance, and give 0.49 eV to phonons, so the emission peaks at 1.81 eV. Of that relaxation, 0.26 eV is the correction for the cell's size, mostly for the ions' polarisation beyond it. The motion and its forces are only those within the cell. By the forces that set off that motion, the phonons' mean energy is 30 meV, and so the Huang–Rhys factor is 16. That makes the band 0.29 eV wide at half its height in the cold, and 0.40 eV at 300 K. The two states' parabolas cross 1.7 eV up, which is the classical barrier to capture without light. Any error in HSE06's gap passes into these energies.", "At a charge of 0 the electron settles on La, whose empty 4f levels r²SCAN puts too low, so that charge's energy and levels aren't settled.", "These numbers aren't settled, and are only for information. With the Fermi level at the valence-band top, the formation energy came out at 0.69 eV at a charge of 0. Counted from the valence-band top, the runs put the level (+1/0) at 2.30 eV.", "F₂ is taken as no richer than at 1000 K and 1 bar, and all else is at 0 K. With the Fermi level less than 1.61 eV above the valence-band top its energy is below zero, so it would form until it had pushed the Fermi level back.", "Only the nearest neighbours are listed, so longer bonds may be left out. HSE06 often makes so wide a gap too narrow, by a few tenths of an eV or, in the widest, by over 2 eV, so levels may lie further from one edge or both than is given, and one just inside the true gap may be missed. The edges' error also passes into the formation energies of charged states, and of those with a shallow or localised carrier."], "on_the_method": {"known_error": "Twenty donors' levels were 0.15 eV from measured ones on average, but the seven deeper than 0.1 eV were 0.4 off and the worst 1.4; formation energies were 0.5 eV off for Schottky and Frenkel pairs, nearly all in halides, and a like calculation of neutral oxygen vacancies was 0.8 eV off."}}, "run_times": {"this_property": ["Our DFT code, r²SCAN single point (5 atoms, 72 k-points): 5 s on 4 vCPUs (Intel Xeon).", "Our DFT code, HSE06 single point (5 atoms, 72 k-points): 7 s on 16 vCPUs (AMD EPYC).", "Our DFT code, r²SCAN single point with band energies (5 atoms, 147 k-points, bands at 4 k-points): 6 s on 4 vCPUs (Intel Xeon).", "Our DFT code, r²SCAN DFPT Γ-point phonons, permittivity and Born charges with their ground state (5 atoms, 72 k-points, 243-point k-mesh for the density and further k-points of its own for the field's response): 68 s on 4 vCPUs (Intel Xeon).", "pydefect, finite-size charge corrections, 9 runs: 2 to 3 s each on 4 vCPUs (AMD EPYC), summing to 21 s.", "Its runs, timed or not, include those on the perfect crystal, and any on an element, but not those behind its hull of competing phases."]}}